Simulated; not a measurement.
{"subject": "Diffusion of one Bi adatom on fcc Co(100)", "series": ["Adatoms on fcc Co(100), in which the adatom changes", "Bi adatoms on metals' fcc (100) faces, in which the substrate's metal changes"], "substrate": "The cell has Co₈₀ and one adatom, in 10.06 × 10.06 Å at 90°, and is 22.8 Å high. It was cut from the fcc crystal (a = 3.557 Å in RPBE), with close-packed rows along x, and its lowest 32 atoms are held. In RPBE the slab's moments of over 0.3 μB are all parallel. The clean slab was relaxed in each semilocal method, also from one random shake, which found nothing lower by over 0.02 eV. No other reconstruction was tried, whatever the real face does.", "method": {"RPBE": "Plane-wave PAW in the DFT code, with a cutoff of 420 eV (the middle of a smooth one), 3 × 3 k-points centred on Γ, Gaussian smearing of 0.15 eV extrapolated to zero, and a dipole correction. Spin is collinear, with a free moment. Each site and saddle is converged to 0.03 eV/Å on DFT's own forces, and each saddle's DFT curvature along its path is negative or nearly zero, unless a doubt says otherwise. Forces had an SCF tolerance of 1e-6 eV an atom, which is looser than the default. Each energy had the default, and the program's search for lower electronic states. In a magnetic slab that search keeps the order of the slab's moments.", "r²SCAN+rVV10": "Converged in the same way at its own lattice constant (-1.5%), with a cutoff of 510 eV. Its points began at RPBE's, and it had no search of its own for other sites or paths.", "search": "The learned potential PET-OMat-S v1.0.0 and then PET-MAD-S v1.6.0, corrected to this case's 34 RPBE points, proposed the structures. From 5 unlike places it found 1 site and traced 1 path between sites, and 6 exchanges with one surface atom, of which DFT followed the lowest if it came within about 0.6 eV of the hops. Every energy here is DFT's, but which sites a saddle joins, and the stability of each point in other directions, rest on that corrected potential. An exchange that DFT didn't follow can still end far below the adatom's lowest site.", "left_out": "The energies have no zero-point or thermal part, and no spin–orbit coupling. The cell is neutral, and the surface has no defects but those named."}, "known_errors": ["Against 87 measured barriers on flat faces, mostly of metals, r²SCAN+rVV10's median error is 26% (0.08 eV), more often too high than too low, which misses our mark of 20%. Between cases that share an adatom or a substrate and differ by over 0.1 eV, it has the right order in 169 of 186 pairs, with a mean error of 47% of the mean difference. The measurements have errors too, and those of different laboratories sometimes differ severalfold. On the 67 that all three have, the median errors are 25% in r²SCAN+rVV10, 26% in PBEsol and 19% in RPBE.", "Against 26 measured adsorption energies of metal atoms, nearly all on metals, r²SCAN+rVV10's median error is 26% (0.53 eV; always guessing the measured median gives 15%), and it binds too strongly in 21. That misses our mark of 10%.", "A harder search from other starts, begun on another potential, was made for 24 random cases of this sort. It changed none of 31 barriers by over 0.03 eV, and 2 more had a value in only one of the searches. Rearranged structures are only met by chance, and it met one over 0.1 eV below the usual search's lowest in 1 of those cases. In one its lowest site was 1.6 eV (20%) higher.", "In 15 random cases on flat metals, two more layers with a finer k-mesh and more vacuum changed barriers by a mean of 0.01 eV (2% of their mean size) and at most 0.03 eV, and adsorption energies by a mean of 0.04 eV (1% or less of their mean size) and at most 0.14 eV. In 1 case the larger cell gave no barrier. In one more the two cells' lowest sites were unlike structures, 2.8 eV apart.", "In 11 random cases on flat metals, a wider cell changed barriers by a mean of 0.01 eV (3% of their mean size) and at most 0.07 eV, and adsorption energies by a mean of 0.04 eV (1% of their mean size) and at most 0.11 eV. In one more the two cells' lowest sites were unlike structures, 1.1 eV apart."], "meanings": "An adsorption energy is from the clean slab and the free atom, and is negative where the atom binds. A barrier for hopping is the highest saddle on the lowest route that was found from the adatom's lowest site to a copy of it, less that site's energy. A structure counts as rearranged, and not as a site, if an atom of the slab has left its place, or if the adatom lies over 2 Å below where it would touch the slab from above (by covalent radii).", "energies_eV": {"barrier for hopping, in the easiest direction": {"RPBE": 0.45, "r²SCAN+rVV10": 0.499}, "adsorption energy": {"RPBE": -3.273, "r²SCAN+rVV10": -3.67}}, "rates_per_second": {"about": "At 25, 100, 250 and 400 °C, for crossing one copy of that saddle from the site that its barrier counts from, by transition-state theory with no tunnelling or recrossing. Every method takes RPBE's prefactors, which treat the adatom alone, on a held slab, as a quantum harmonic oscillator. The prefactors haven't been checked against measurements, and an error of 0.1 eV in a barrier changes a rate 49-fold at 25 °C and 5.6-fold at 400 °C.", "hopping, in the easiest direction": {"prefactor": "1.4e12, 1.4e12, 1.4e12, 1.4e12 (from vibrations of 1.6, 1.6 and 3.2 THz at the site, and 1.6 and 3.5 THz across the saddle)", "RPBE": "3.4e4, 1.2e6, 6.4e7, 5.9e8", "r²SCAN+rVV10": "5.1e3, 2.5e5, 2.1e7, 2.5e8"}}, "routes_in_RPBE": {"barrier for hopping, in the easiest direction": "Routes of this height span the whole plane. On the corrected potential one of them has 1 move, of 2.5 Å, and advances by (-2.5, 0.0) Å."}, "sites_and_saddles_in_RPBE": {"lowest site": {"place": "a fourfold hollow", "nearest_neighbours_A": "4 Co at 2.71", "height_over_the_clean_slab's_outermost_atom_A": 2.04, "most_displaced_atom_of_the_slab": "Co, by 0.04 Å", "adatom's_Bader_charge_e": 0.05, "adatom's_Hirshfeld_moment_muB_along_the_top_layer's": -0.19, "change_in_the_work_function_eV": -0.11, "atoms_around_the_adatom_A": "Bi 0.00 0.00 0.00; Co -1.28 -1.28 -2.02; Co -1.28 1.28 -2.02; Co 1.28 1.28 -2.02; Co 1.28 -1.28 -2.02; Co 0.00 0.00 -3.75"}, "saddle of the hop": {"energy_over_the_lowest_site_eV": 0.45, "place": "a bridge", "nearest_neighbours_A": "2 Co at 2.56", "height_over_the_clean_slab's_outermost_atom_A": 2.15, "most_displaced_atom_of_the_slab": "Co, by 0.07 Å", "adatom's_Bader_charge_e": 0.09, "adatom's_Hirshfeld_moment_muB_along_the_top_layer's": -0.15, "change_in_the_work_function_eV": -0.16, "adatom's_rough_share_of_the_motion_along_the_path": 0.94, "atoms_around_the_adatom_A": "Bi 0.00 0.00 0.00; Co 1.30 0.00 -2.20; Co -1.30 0.00 -2.20; Co 1.26 2.49 -2.12; Co 1.26 -2.49 -2.12; Co -1.26 2.49 -2.12; Co -1.26 -2.49 -2.12; Co 0.00 1.26 -3.89; Co 0.00 -1.26 -3.89"}}, "clean_surface": {"work_function_eV": {"RPBE": 4.36, "r²SCAN+rVV10": 4.43}, "top_layer's_d_band_centre_from_the_Fermi_level_eV": {"RPBE": {"Co": -1.45}}, "largest_Hirshfeld_moment_of_an_atom_muB": {"RPBE": 1.9, "r²SCAN+rVV10": 1.97}}, "free_atom": {"moment_muB": {"RPBE": 3.0, "r²SCAN+rVV10": 3.0}}, "run_times": ["r²SCAN+rVV10 relaxation of a bulk metal in the DFT code (1 atoms): 13 s on 8 vCPUs (AMD EPYC).", "r²SCAN+rVV10 relaxation of a clean slab (80 atoms): 447 s on 16 vCPUs (AMD EPYC).", "RPBE relaxation of a bulk metal in the DFT code (1 atoms): 6 s on 8 vCPUs (AMD EPYC).", "RPBE relaxation of a clean slab, 2 runs (80 atoms): 51 to 376 s each on 16 vCPUs (AMD EPYC, Intel Xeon).", "search for sites and paths on the learned potential PET-OMat-S v1.0.0 (81 atoms): 229 s on 8 vCPUs (AMD EPYC).", "RPBE single points that steer the search in the DFT code, 2 runs (81 atoms): 13 to 15 s each on one H100.", "search for sites and paths on the learned potential PET-OMat-S v1.0.0, corrected to the DFT points so far (81 atoms): 165 s on 8 vCPUs (Intel Xeon).", "RPBE points that settle a minimum, and its search for lower states, in the DFT code, 2 runs (81 atoms): 101 to 114 s each on one H100.", "RPBE points that settle a saddle, and its search for lower states, in the DFT code (81 atoms): 38 s on one H100.", "search for sites and paths on the learned potential PET-MAD-S v1.6.0, corrected to the DFT points so far (81 atoms): 400 s on 8 vCPUs (AMD EPYC).", "RPBE single point of a clean slab, with the search for lower states, in the DFT code (80 atoms): 361 s on 16 vCPUs (AMD EPYC).", "RPBE states of a free atom in the DFT code (1 atoms): 14 s on 8 vCPUs (AMD EPYC).", "RPBE single points for the adatom's vibrations in the DFT code, 2 runs (81 atoms): 27 to 29 s each on one H100.", "r²SCAN+rVV10 single point of a clean slab, with the search for lower states, in the DFT code (80 atoms): 563 s on 16 vCPUs (Intel Xeon).", "r²SCAN+rVV10 states of a free atom in the DFT code (1 atoms): 66 s on 8 vCPUs (AMD EPYC).", "r²SCAN+rVV10 points that settle a saddle, and its search for lower states, in the DFT code (81 atoms): 52 s on one H100.", "r²SCAN+rVV10 points that settle a minimum, and its search for lower states, in the DFT code (81 atoms): 51 s on one H100."]}